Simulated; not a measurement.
{"formula": "Li2Nb4O11", "space_group": "C2/m", "property": "band gap under pressure", "method": {"name": "r²SCAN+rVV10, from cells of slightly less and more volume with the shape and atoms relaxed, at 0 K", "program": "dft", "known_error": "In our tests of r²SCAN on nine mostly stiff crystals without moments, the gap's dE/d ln V was on average 1.0 eV from the measured one and its dE/dP 7 meV per GPa, though a soft crystal's error per GPa can be many times that."}, "notes": ["The remaining notes are on the crystal's structure and ground state.", "In a wide-gap oxide of Ti, V, Nb, Ta, Mo or W, the gap in r²SCAN+rVV10 is typically 0 to 15% below the measured edge of absorption, by our tests."], "caution": "Some of these results are doubtful; see the notes after them.", "values": {"gap_slope_with_pressure_meV_per_GPa": 30.3, "gap_slope_with_log_volume_eV": -1.82, "least_direct_gap_slope_with_log_volume_eV": -0.76, "hydrostatic_bulk_modulus_GPa": 60.0}, "structure": {"cell": {"a": 15.496, "b": 3.727, "c": 11.072, "beta": 133.59}, "sites": [["Li", "4i", 0.1476, 0, 0.8539], ["Nb", "4i", 0.1709, 0, 0.1832], ["Nb", "4i", 0.3867, 0, 0.6141], ["O", "2a", 0, 0, 0], ["O", "4i", 0.1585, 0, 0.3914], ["O", "4i", 0.2179, 0, 0.0765], ["O", "4i", 0.3433, 0, 0.4117], ["O", "4i", 0.3391, 0, 0.7653], ["O", "4i", 0.4564, 0, 0.2345]], "relaxed_in": "r²SCAN+rVV10", "starting_structure": "a calculated one from the Alexandria database"}, "ground_state": {"method": "r²SCAN+rVV10", "program": "dft", "energy_above_hull_meV_per_atom": 100, "band_gap_eV": 3.1, "magnetic_order": "none"}, "notes_on_the_results": {"notes": ["With 2% less and more volume (steps of 0.02 in ln V), and the shape and atoms relaxed, the pressure changes by +1.31 and −1.09 GPa, which is a bulk modulus of 60.0 GPa. Each 1% of volume changes a by 0.62%, b by 0.17% and c by 0.48%, and the angles too.", "The r²SCAN+rVV10 gap changes by +39 meV when squeezed and by −34 meV when stretched, so dE/d ln V is −1.82 eV and dE/dP is 30.3 meV per GPa.", "The least direct gap changes by +17 meV when squeezed and by −13 meV when stretched, so its dE/d ln V is −0.76 eV and its dE/dP is 12.7 meV per GPa.", "A small strain leads to a lower energy, so the structure may be unstable, and these results are for it with its symmetry kept.", "A slope of under 1 eV in the volume is within the method's error, so even its sign is unsure.", "The remaining notes are on the crystal's structure and ground state.", "Another structure of this formula, one from the Materials Project in space group C2/c, lies 45 meV per atom below the crystal."]}, "run_times": {"this_property": ["r²SCAN+rVV10 relaxation in a fixed cell, 9 runs (17 atoms, 160 k-points): from 9 s (1 step) to 25 s (7 steps) on 16 vCPUs (AMD EPYC), summing to 2.9 min.", "r²SCAN+rVV10 single point with band energies, 3 runs (17 atoms, 48 k-points): from 6 s to 10 s (both of those: bands at 61 k-points) on 16 vCPUs (AMD EPYC), summing to 24 s.", "Together these used 53 vCPU-minutes."]}}